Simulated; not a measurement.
{"formula": "Bi2S3", "space_group": "C2/m", "property": "a calculation that gave no result", "of": {"calculation": "a search for hops corrected by DFT", "settings": {"ion": "S", "by": "vacancy", "directions": 3}}, "method": {"name": "a search for hops corrected by DFT, for the crystal as relaxed in r²SCAN+rVV10", "program": "UPET 0.3.1, and the DFT code"}, "notes": ["The remaining notes are on the crystal's structure and ground state.", "The ground state's two gaps alone don't show whether spin–orbit coupling has inverted the bands.", "Without spin–orbit coupling, the gap in r²SCAN+rVV10 of a compound of Pb, Bi or Po can be far wider than the real one, as it is in PbTe and Bi₂Te₃.", "With spin–orbit coupling a gap in r²SCAN+rVV10 is usually too narrow, unless the bands are inverted, so it needn't be nearer the real one than the gap without."], "structure": {"cell": {"a": 17.387, "b": 4.026, "c": 11.217, "beta": 95.25}, "sites": [["Bi", "4i", 0.1507, 0, 0.467], ["Bi", "4i", 0.1637, 0, 0.0784], ["Bi", "4i", 0.4804, 0, 0.202], ["S", "2a", 0, 0, 0], ["S", "4i", 0.0321, 0, 0.6459], ["S", "4i", 0.2947, 0, 0.3913], ["S", "4i", 0.3234, 0, 0.0865], ["S", "4i", 0.3633, 0, 0.7447]], "relaxed_in": "r²SCAN+rVV10", "starting_structure": "a calculated one from the Alexandria database"}, "ground_state": {"method": "r²SCAN+rVV10", "program": "dft", "energy_above_hull_meV_per_atom": 32, "magnetic_order": "none"}, "notes_on_the_results": {"notes": ["No barrier is given for S by vacancies in all three directions, since DFT didn't settle the saddle in 10 steps from the learned potential's structure. The search ran in the learned potential PET-MAD, in a supercell of 45 atoms that repeats every 10.6 Å, with the crystal's lattice held. The vacancy is made by removing S²⁻, against a uniform background charge. As the potential relaxes it in this supercell, without DFT, the vacancy is lowest at S2. It is 0.12 eV higher at S3, 0.19 eV higher at S4, 0.43 eV higher at S5 and 0.75 eV higher at S1. In r²SCAN+rVV10, S2 is the lowest, and S3 is 0.24 eV higher, S5 is 0.44 eV higher and S4 is 0.63 eV higher. Energies are counted from the vacancy's lowest form, and the potential's values, in the same supercell, are in brackets. Those values and all of the potential's other figures below come from structures that the potential relaxed and DFT didn't. The vacancy's hops calculated in r²SCAN+rVV10 are one from S5 to S4, of 3.96 Å in the ac plane, with its saddle at 0.97 eV (1.26); one from S3 to S5, of 3.63 Å, at 0.97 eV (0.97); one from S2 to S3, of 3.68 Å, at 1.00 eV (0.90); one from S3 to S3, of 3.62 Å, at 1.08 eV (0.94); one from S3 to S4, of 3.50 Å in the ac plane, at 1.37 eV (1.19). DFT's steps broke off before they had settled the saddle at 0.97 eV, so that energy is only the last step's, and is no result. The potential's own energies, on structures that it relaxed and DFT didn't, give 1.26 eV in this supercell. DFT has no energy for the saddle that limits the path, so none of its figures counts as a value. The potential's own figures are also in doubt, since the vacancy's forms shift against each other by 0.44 eV between supercells of 45 and 315 atoms. In the supercell the potential has 0.90 eV for the saddle that limits its own easiest path, and on the same structures, with no atom moved, a second potential, PET-OMat, has 0.93 eV.", "The remaining notes are on the crystal's structure and ground state.", "The crystal lies 32 meV per atom above another structure of this formula, a measured one (COD 9003474) in space group Pnma."]}, "run_times": {"this_calculation": ["The learned potential PET-MAD, relaxations and nudged elastic bands for a vacancy's hops, then single points of the smaller cell in PET-OMat (44 atoms, at least 13 paths, minima and saddles relaxed again with 314 atoms): 14 min on 16 vCPUs (AMD EPYC).", "The learned potential PET-MAD, finite-difference Hessian to precondition DFT's steps, 9 runs (44 atoms): 22 to 34 s each on 4 vCPUs, summing to 4.2 min.", "r²SCAN+rVV10 single point, 44 runs (44 atoms, 1 k-point, charged cell): 15 to 34 s each on 4 vCPUs (Intel Xeon), summing to 17 min.", "Together these used 5.1 vCPU-hours."]}}